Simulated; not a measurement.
{"formula": "Mg4V2O9", "space_group": "P-3c1", "property": "electronic permittivity and Born charges", "method": {"name": "HSE06 perturbation theory, with the ions held, on the structure from r²SCAN", "program": "dft", "known_error": "In our tests of HSE06 on 19 crystals without moments, the electronic permittivity was typically 2% from the measured one, and at worst 35% too low."}, "notes": ["The indices and the reflectance, at normal incidence, hold well below the gap and above the vibrations, and the polarisability is by Clausius and Mossotti's relation. A single permittivity is a mean over directions, and the single index and the reflectance follow from the mean electronic permittivity. The principal indices are listed lowest first, and the birefringence is their spread.", "Tensors have x along a and y in the plane of a and b, and a Born tensor is that of the atom at its site's listed position, with a row for each direction of the field. An element's sites are numbered in the structure's order.", "The structure's stability wasn't tested in HSE06.", "The remaining notes are on the crystal's structure and ground state.", "In our tests on thirteen oxides of pentavalent V, the gap in r²SCAN was from 13% narrower than the measured one to 30% wider, and more often wider."], "structure": {"cell": {"a": 5.027, "c": 13.582}, "sites": [["Mg", "4d", "1/3", "2/3", 0.0201], ["Mg", "4d", "1/3", "2/3", 0.3073], ["V", "4c", 0, 0, 0.1448], ["O", "6f", 0.2824, 0, 0.25], ["O", "12g", 0.0303, 0.3304, 0.9133]], "relaxed_in": "r²SCAN", "starting_structure": "a calculated one from the Alexandria database"}, "values": {"electronic_permittivity": 4.23, "refractive_index": 2.06, "principal_refractive_indices": [2.055, 2.055, 2.057], "birefringence": 0.002, "reflectance_below_the_gap": 0.119, "electronic_polarisability_Å3_per_formula_unit": 18.4, "electronic_permittivity_tensor": [[4.22, 0, 0], [0, 4.22, 0], [0, 0, 4.23]], "born_charges_e": [{"site": "Mg1", "mean": 2.73, "tensor": [[2.55, 0.09, 0], [-0.09, 2.55, 0], [0, 0, 3.08]]}, {"site": "Mg2", "mean": 2.09, "tensor": [[2.49, -0.04, 0], [0.04, 2.49, 0], [0, 0, 1.29]]}, {"site": "V", "mean": 5.02, "tensor": [[5.05, 0.09, 0], [-0.09, 5.05, 0], [0, 0, 4.96]]}, {"site": "O1", "mean": -2.08, "tensor": [[-2.76, 0, 0], [0, -1.26, 0.09], [0, 0.2, -2.21]]}, {"site": "O2", "mean": -2.24, "tensor": [[-1.56, 0.86, 0.44], [0.84, -3.16, -0.88], [0.62, -1.06, -2.0]]}]}, "ground_state": {"method": "r²SCAN", "program": "dft", "energy_above_hull_meV_per_atom": 70, "magnetic_order": "none"}, "run_times": {"this_property": ["HSE06 single point (30 atoms, 36 k-points): 32 s on 16 vCPUs (AMD EPYC).", "HSE06 DFPT permittivity and Born charges with their ground state (30 atoms, 36 k-points): 6.1 min on 32 vCPUs (AMD EPYC).", "Together these used 3.4 vCPU-hours."]}}